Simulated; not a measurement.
{"formula": "Y4SeS5", "space_group": "Immm", "property": "band gap under pressure", "method": {"name": "r²SCAN+rVV10, from cells of slightly less and more volume with the shape and atoms relaxed, at 0 K", "program": "dft", "known_error": "In our tests of r²SCAN on nine mostly stiff crystals without moments, the gap's dE/d ln V was on average 1.0 eV from the measured one and its dE/dP 7 meV per GPa, though a soft crystal's error per GPa can be many times that."}, "caution": "The crystal's structure or ground state is in some doubt; see the notes after the results.", "structure": {"cell": {"a": 4.047, "b": 7.531, "c": 16.096}, "sites": [["Y", "4g", 0, 0.2385, 0], ["Y", "4i", 0, 0, 0.2893], ["Se", "2c", 0.5, 0.5, 0], ["S", "2b", 0, 0.5, 0.5], ["S", "8l", 0, 0.2632, 0.1659]], "relaxed_in": "r²SCAN+rVV10", "starting_structure": "a calculated one from the Alexandria database"}, "values": {"gap_slope_with_pressure_meV_per_GPa": -30.7, "gap_slope_with_log_volume_eV": 2.36, "least_direct_gap_slope_with_log_volume_eV": 2.22, "hydrostatic_bulk_modulus_GPa": 76.9}, "ground_state": {"method": "r²SCAN+rVV10", "program": "dft", "energy_above_hull_meV_per_atom": 64, "band_gap_eV": 0.72, "magnetic_order": "none"}, "notes_on_the_results": {"notes": ["With 2% less and more volume (steps of 0.02 in ln V), and the shape and atoms relaxed, the pressure changes by +1.60 and −1.48 GPa, which is a bulk modulus of 76.9 GPa. Each 1% of volume changes a by 0.31%, b by 0.34% and c by 0.35%.", "The r²SCAN+rVV10 gap changes by −50 meV when squeezed and by +45 meV when stretched, so dE/d ln V is 2.36 eV and dE/dP is −30.7 meV per GPa.", "The least direct gap changes by −47 meV when squeezed and by +42 meV when stretched, so its dE/d ln V is 2.22 eV and its dE/dP is −28.9 meV per GPa.", "The remaining notes are on the crystal's structure and ground state.", "The crystal's relaxation moved far from the starting structure.", "The crystal's relaxation began in space group C2/m with 10 atoms in the primitive cell, and ended within 0.03 Å of the higher symmetry of space group Immm.", "At its size, the gap in r²SCAN+rVV10 is typically 20 to 40% too narrow, by our tests, and can be under half the real one."]}, "run_times": {"this_property": ["r²SCAN+rVV10 relaxation in a fixed cell, 7 runs (10 atoms, 160 k-points): from 7 s (1 step) to 19 s (4 steps) on 16 vCPUs, summing to 89 s.", "r²SCAN+rVV10 single point with band energies, 3 runs (10 atoms, bands at 45 k-points): from 5 s (80 k-points) to 8 s (96 k-points) on 16 vCPUs, summing to 20 s.", "Together these used 29 vCPU-minutes."]}}